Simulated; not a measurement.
{"formula": "Y5Te7", "space_group": "C2/m", "property": "orbital make-up of the electronic states", "method": {"name": "r²SCAN+rVV10, with Löwdin's projections of the states", "program": "our DFT code", "known_error": "In our tests on 61 crystals, our DFT code and VASP agreed within 0.05 eV on a centre and 1 point on a share nine times in ten, but another choice of orbitals often changes a share by 10 to 60% of itself, and typically moves a centre by 0.1 eV, or by 0.3 for an early metal's d and 0.7 for a metal's p."}, "notes": ["Our DFT code projects the states on free atoms' orbitals, made orthogonal by Löwdin's method, and our own script averages over energy, so counts and shares are approximate.", "A shell's centre is the mean energy of the middle 80% of its filled states, over all its element's atoms, and its marks are the means around their 10% and 90% points. Its count includes its share of the bonds, so a formally empty shell has one too.", "Energies are from the Fermi level, and states are counted down to −17 eV. A shell may have gaps between its marks, so its centre is a mean and needn't be a level. Weight in a distant band can pull a mark far out, and the centre too.", "Densities of states are of both spins, and are converged to about 5%, except beside narrow peaks and in dips. Those at the Fermi level are averaged over about 0.1 eV, so beside a steep edge they take in its tail.", "The rest of the states lies in shells that aren't named, such as most elements' outer s, or in no orbital, as between the atoms. Most metals' empty p shells aren't projected on, so their neighbours' counts and shares take in part of that weight.", "The d shell of Y is wide enough to take in part of the neighbours' states, so its weight in the filled states and at the Fermi level can be too high.", "These states are calculated without spin–orbit coupling, which would split Te 5p."], "structure": {"cell": {"a": 14.249, "b": 4.223, "c": 13.111, "beta": 104.31}, "sites": [["Y", "2a", 0, 0, 0], ["Y", "4i", 0.1146, 0, 0.4235], ["Y", "4i", 0.2992, 0, 0.1865], ["Te", "2d", 0, 0.5, 0.5], ["Te", "4i", 0.0378, 0, 0.7839], ["Te", "4i", 0.2573, 0, 0.6488], ["Te", "4i", 0.34, 0, 0.9509]], "relaxed_in": "r²SCAN+rVV10", "starting_structure": "a calculated one, made by putting other elements into a structure from the Materials Project or the Crystallography Open Database and relaxing it with the learned potential PET-OMat"}, "values": {"filled_shells": {"Y 4d": {"electrons_per_atom": 1.9, "centre_eV": null, "lower_mark_eV": null, "upper_mark_eV": -1.4}, "Te 5s": {"electrons_per_atom": 1.7, "centre_eV": -12.09, "lower_mark_eV": -12.6, "upper_mark_eV": -11.4}, "Te 5p": {"electrons_per_atom": 4.6, "centre_eV": -3.68, "lower_mark_eV": -5.2, "upper_mark_eV": -2.3}}, "states_at_the_fermi_level_per_eV_per_atom": 0.23, "mean_states_per_eV_per_atom_in_ranges_from_the_fermi_level": {"−1.5 to 0 eV": 0.061, "−0.3 to 0 eV": 0.15, "0 to 0.3 eV": 0.37, "0 to 1.5 eV": 0.83}, "shares_at_the_fermi_level_percent": {"Y 4d": 85, "Te 5p": 9, "the rest": 6}, "states_at_the_fermi_level_per_eV_per_atom_of_its_element": {"Y 4d": 0.46, "Te 5s": 0.002, "Te 5p": 0.033}}, "ground_state": {"method": "r²SCAN+rVV10", "program": "our DFT code", "energy_above_hull_meV_per_atom": 34, "magnetic_order": "none"}, "notes_on_the_results": {"notes": ["Part of Y 4d lies far down, among the s bands, which pull its lower mark down to −10.0 eV, and can pull its centre too, which comes out at −4.02 eV, so neither is given as a value.", "Within 1.5 eV of the Fermi level the density of states, per eV and atom and averaged over about 0.1 eV, is highest (1.30) at the upper end of that range. Unaveraged, it is under 0.002, as in a gap or a very light band, from about −1.29 to −0.89 eV."]}, "run_times": {"this_property": ["Our DFT code, r²SCAN+rVV10 single point with density of states (12 atoms, 243 k-points, 1,536-point k-mesh for the density of states): 1.7 min on 16 vCPUs (AMD EPYC)."]}}